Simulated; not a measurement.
{"material": "amorphous SiO₂/largely crystalline HfO₂ with an oxide layer of 50% Sr and 50% Y", "family": "dipole layers between amorphous silica and largely crystalline hafnia", "design": {"dopant": "Sr", "codopant": "Y", "share": 50}, "added_cations_1e14_per_cm2": {"Sr": 3.63, "Y": 3.63}, "method": "Learned potentials made this structure. NEP89 quenched the two films, and PET-MAD relaxed them, and then, with every mass set to 25 u, melted the middle of the stack at 5000 K, held it at 3200 K for 4.5 ps, cooled it to 1400 K in 9 ps and then to 100 K, and relaxed it. r²SCAN at 500 eV (PAW, Γ point, dipole correction) then relaxed it for up to 12 steps, towards 0.12 eV/Å. Atoms tagged 0 stayed where the potentials put them, and those tagged 2 moved as one body. The undoped stacks' and crystalline oxides' values were calculated beforehand in the DFT code, with the same PAW files. A threshold shift is the vacuum step of a blank, which is the same stack with a layer of HfO₂, less this stack's.", "check_against_measurements": "This method missed its check: for six elements, differences between mean shifts were 0.32 V off, where 0.25 was allowed and predicting no change gives 0.44. That supports a large change's direction, and not its size. The other quantities are unchecked. Measured with Sr alone, in other stacks: the most negative of five caps of unknown dose (Kirsch et al., Applied Physics Letters, 2008), whose shifts were 0.25 to 0.6 V in size (Sivasubramani et al., VLSI Symposium 2007). Measured with Y alone, in other stacks: −0.14 V for 0.1 nm of its oxide, and −0.22 V for 0.7 nm (Zheng et al., IEEE Transactions on Electron Devices, 2022).", "limits": "There is no silicon channel, gate metal or fixed charge, and the layer was put at the interface by hand. The potentials have no explicit long-range electrostatics. PET-MAD's energies favour large dipoles more than r²SCAN's do, so it probably exaggerates differences between layers. The slab's free faces can set its gap. The melt's height is fixed by an assumed volume for each oxide, which the added thickness mostly repeats.", "note": "This is one small glass. Its step scatters from glass to glass by 0.6 to 1.2 V, depending on the layer, so only the mean of many is a prediction. A state's shares are as the DFT code divides it among the atoms, and another division would give other shares.", "zero_of_the_shifts": "The blank only adds HfO₂ to HfO₂, which should shift nothing, yet its vacuum step lies 0.26 ± 0.05 V from that of the stack with no layer, for an unknown cause. So the zero of these shifts is unsure by about that much, and those from the blank were mostly more negative than the measured ones.", "threshold_shift_of_all_cells_V": {"mean": -0.611, "standard_error": 0.078, "cells": 128, "mean_from_the_stack_with_no_layer": -0.346}, "r2SCAN": {"vacuum_step_hafnia_less_silica_eV": 0.368, "slab_gap_eV": 3.705, "highest_filled_state_shares": {"O": 0.95, "Si": 0.0, "Hf": 0.05, "Sr": 0.0, "Y": 0.0}, "lowest_empty_state_shares": {"O": 0.69, "Si": 0.2, "Hf": 0.02, "Sr": 0.02, "Y": 0.07}, "threshold_shift_V": -1.791, "largest_force_left_eV_per_angstrom": 0.065, "dopants": {"Sr": {"effective_coordination_number": 5.8, "oxygen_bond_angstrom": 2.562, "share_of_its_oxygens_on_Si": 0.39, "share_of_its_oxygens_on_Hf": 0.78}, "Y": {"effective_coordination_number": 4.85, "oxygen_bond_angstrom": 2.227, "share_of_its_oxygens_on_Si": 0.53, "share_of_its_oxygens_on_Hf": 0.53}}, "Si_O_Si_bridges": 41, "oxygens_on_one_Si": 14, "O_O_bonds": 0}, "structure_from_the_learned_potentials": {"cell_angstrom": [10.5, 10.5, 29.0], "elements": "O O Si O O O O O O Si Si O Si Si Si O O O Si O O O Si O O O Si Si O O Si O O O Si O Si O O Si O O O O O Si O Si O Si Si O O Si Si Si O O O O O Si O O O O Si Si O O O O Hf Hf O Hf O O Hf O Hf O O Hf Hf O Hf O Hf O O O O O O Hf O O O O O Hf O Hf O O Hf Hf O O Hf O O O O O O O O O Hf O O O O Hf O O Hf Hf Hf O O Hf O Hf Hf O O O O O Hf O Sr Y O O Sr Sr O O O Sr Y O O Y O Y O O", "tags": "100001000111110101000100000111101001000111011101100111001001000100101010111212121111222121222211111122111121212122212122121122121111222222221122111111111111111111", "positions_angstrom": [[5.417, 4.535, 10.042], [2.27, 1.735, 8.293], [4.449, 5.534, 6.095], [8.019, 7.15, 5.102], [8.524, 3.012, 6.327], [0.357, 4.803, 10.447], [5.318, 6.712, 5.354], [0.569, 9.319, 8.542], [6.514, 10.289, 7.593], [3.041, 0.869, 9.448], [5.94, 8.353, 14.913], [5.762, 8.591, 9.574], [8.423, 2.163, 15.051], [2.987, 0.197, 12.31], [6.81, 8.898, 8.41], [9.424, 0.938, 15.506], [5.598, 1.404, 5.73], [8.367, 9.015, 9.059], [6.651, 0.181, 5.994], [6.735, 7.722, 7.3], [9.37, 0.597, 7.746], [9.252, 2.578, 10.928], [8.494, 4.187, 7.44], [1.124, 5.967, 8.218], [9.398, 8.479, 6.793], [2.342, 7.92, 7.071], [1.857, 1.486, 6.705], [9.494, 3.941, 10.111], [4.485, 1.411, 9.945], [2.116, 0.309, 13.661], [8.288, 5.503, 12.17], [7.057, 4.287, 8.14], [4.278, 3.274, 11.864], [2.818, 5.676, 6.001], [5.484, 4.293, 8.484], [8.996, 3.547, 15.717], [4.62, 2.615, 6.227], [8.17, 0.663, 5.558], [8.886, 5.684, 7.023], [5.09, 1.898, 11.418], [3.294, 9.108, 12.149], [4.576, 9.106, 15.552], [1.88, 10.378, 6.473], [4.341, 6.021, 11.847], [6.678, 1.966, 11.41], [1.529, 5.698, 9.773], [4.791, 5.529, 7.69], [4.124, 4.609, 10.998], [8.319, 2.169, 13.438], [1.972, 9.331, 7.706], [1.638, 6.504, 6.751], [8.315, 4.979, 10.607], [6.918, 2.064, 15.678], [5.357, 6.058, 13.208], [9.27, 1.555, 6.423], [6.573, 7.714, 5.68], [1.916, 7.146, 10.343], [0.367, 1.914, 6.146], [4.869, 4.063, 5.495], [8.697, 0.145, 11.749], [4.868, 2.918, 7.829], [9.285, 6.987, 6.141], [3.149, 9.836, 8.698], [6.746, 5.407, 12.739], [9.59, 3.572, 8.468], [6.321, 9.27, 5.208], [8.27, 1.645, 11.897], [9.541, 9.507, 8.049], [2.252, 0.651, 10.881], [3.066, 2.214, 5.908], [2.861, 4.754, 10.023], [0.346, 6.641, 5.75], [4.889, 4.974, 19.731], [8.491, 6.174, 19.359], [0.85, 7.806, 13.205], [3.088, 0.732, 22.36], [5.605, 9.09, 18.249], [8.337, 9.824, 21.882], [4.547, 7.627, 17.286], [6.586, 7.419, 23.895], [10.335, 4.487, 16.921], [10.137, 0.791, 20.182], [0.483, 3.454, 18.652], [1.322, 7.628, 17.27], [10.087, 5.98, 22.372], [3.083, 4.606, 23.845], [8.341, 3.315, 23.468], [1.079, 9.125, 15.822], [4.839, 8.567, 23.466], [6.495, 0.777, 20.234], [1.339, 7.096, 22.079], [4.836, 1.85, 22.075], [4.838, 7.098, 22.077], [3.085, 9.856, 23.828], [2.91, 8.101, 18.282], [7.172, 9.552, 19.32], [1.286, 3.185, 15.939], [5.978, 3.324, 19.385], [8.451, 4.75, 18.015], [4.984, 5.817, 17.938], [10.086, 7.418, 23.894], [3.088, 5.979, 22.372], [3.043, 0.691, 20.226], [2.64, 2.829, 17.611], [7.04, 9.497, 15.03], [3.917, 3.419, 16.179], [6.587, 5.982, 22.369], [4.733, 1.738, 19.714], [10.091, 2.165, 23.888], [1.872, 5.09, 13.7], [8.338, 8.57, 23.466], [1.625, 1.026, 17.708], [8.342, 4.574, 21.889], [1.342, 1.85, 22.07], [1.333, 9.821, 21.881], [6.64, 5.983, 20.212], [6.59, 9.862, 23.838], [7.711, 0.19, 17.879], [4.843, 9.822, 21.882], [10.092, 4.608, 23.846], [1.224, 10.469, 19.447], [3.088, 2.162, 23.895], [10.108, 5.681, 20.39], [3.344, 3.412, 19.443], [4.833, 4.572, 21.889], [4.837, 3.315, 23.47], [2.962, 6.969, 15.875], [6.588, 4.608, 23.84], [1.364, 5.023, 19.594], [2.839, 4.925, 15.413], [0.139, 6.022, 13.657], [3.09, 5.885, 20.242], [8.336, 7.098, 22.077], [10.089, 0.73, 22.362], [6.587, 2.168, 23.891], [1.338, 8.565, 23.466], [6.587, 0.733, 22.363], [3.09, 7.416, 23.898], [10.087, 9.86, 23.837], [8.339, 1.849, 22.075], [6.207, 7.136, 15.945], [2.141, 4.98, 17.488], [1.34, 3.314, 23.468], [1.338, 4.57, 21.887], [9.004, 9.138, 16.43], [5.888, 0.395, 16.522], [8.934, 6.965, 12.397], [5.487, 7.677, 13.467], [10.01, 8.817, 11.397], [6.36, 4.457, 16.289], [0.395, 9.028, 18.391], [4.456, 0.867, 12.495], [9.303, 4.636, 13.074], [8.459, 2.514, 19.553], [3.941, 7.968, 10.481], [8.271, 8.002, 18.702], [0.161, 6.236, 18.223], [2.523, 8.517, 14.262], [0.121, 6.156, 15.669], [1.023, 0.918, 15.557], [4.389, 1.407, 17.821], [4.679, 5.27, 14.409]]}, "structure_after_r2SCAN": {"cell_angstrom": [10.5, 10.5, 29.0], "elements": "O O Si O O O O O O Si Si O Si Si Si O O O Si O O O Si O O O Si Si O O Si O O O Si O Si O O Si O O O O O Si O Si O Si Si O O Si Si Si O O O O O Si O O O O Si Si O O O O Hf Hf O Hf O O Hf O Hf O O Hf Hf O Hf O Hf O O O O O O Hf O O O O O Hf O Hf O O Hf Hf O O Hf O O O O O O O O O Hf O O O O Hf O O Hf Hf Hf O O Hf O Hf Hf O O O O O Hf O Sr Y O O Sr Sr O O O Sr Y O O Y O Y O O", "tags": "100001000111110101000100000111101001000111011101100111001001000100101010111212121111222121222211111122111121212122212122121122121111222222221122111111111111111111", "positions_angstrom": [[5.375, 4.529, 10.034], [2.27, 1.735, 8.293], [4.449, 5.534, 6.095], [8.019, 7.15, 5.102], [8.524, 3.012, 6.327], [0.314, 4.847, 10.451], [5.318, 6.712, 5.354], [0.569, 9.319, 8.542], [6.514, 10.289, 7.593], [3.035, 0.855, 9.438], [5.855, 8.277, 14.814], [5.771, 8.575, 9.569], [8.277, 2.03, 14.933], [2.973, 0.171, 12.273], [6.81, 8.898, 8.41], [9.254, 0.782, 15.349], [5.598, 1.404, 5.73], [8.366, 9.005, 9.043], [6.651, 0.181, 5.994], [6.735, 7.722, 7.3], [9.37, 0.597, 7.746], [9.252, 2.566, 10.887], [8.494, 4.187, 7.44], [1.124, 5.967, 8.218], [9.398, 8.479, 6.793], [2.342, 7.92, 7.071], [1.857, 1.486, 6.705], [9.473, 3.942, 10.104], [4.494, 1.362, 9.894], [2.09, 0.263, 13.608], [8.212, 5.474, 12.098], [7.057, 4.287, 8.14], [4.266, 3.185, 11.82], [2.818, 5.676, 6.001], [5.484, 4.293, 8.484], [8.862, 3.408, 15.577], [4.62, 2.615, 6.227], [8.17, 0.663, 5.558], [8.886, 5.684, 7.023], [5.096, 1.824, 11.367], [3.237, 9.083, 12.08], [4.482, 9.005, 15.457], [1.88, 10.378, 6.473], [4.252, 5.924, 11.831], [6.676, 1.906, 11.273], [1.534, 5.666, 9.765], [4.791, 5.529, 7.69], [4.069, 4.524, 10.976], [8.208, 2.104, 13.325], [1.972, 9.331, 7.706], [1.638, 6.504, 6.751], [8.26, 4.96, 10.53], [6.773, 1.94, 15.548], [5.285, 5.973, 13.171], [9.27, 1.555, 6.423], [6.573, 7.714, 5.68], [1.983, 7.099, 10.311], [0.367, 1.914, 6.146], [4.869, 4.063, 5.495], [8.73, 0.115, 11.621], [4.868, 2.918, 7.829], [9.285, 6.987, 6.141], [3.149, 9.836, 8.698], [6.678, 5.363, 12.669], [9.59, 3.572, 8.468], [6.321, 9.27, 5.208], [8.252, 1.596, 11.792], [9.541, 9.507, 8.049], [2.243, 0.684, 10.866], [3.066, 2.214, 5.908], [2.807, 4.641, 9.992], [0.346, 6.641, 5.75], [4.654, 4.822, 19.534], [8.25, 6.045, 19.192], [0.85, 7.682, 13.067], [2.827, 0.571, 22.161], [5.54, 8.978, 18.148], [8.077, 9.662, 21.682], [4.442, 7.556, 17.188], [6.326, 7.258, 23.696], [10.189, 4.377, 16.754], [9.86, 0.616, 19.983], [0.284, 3.314, 18.457], [1.21, 7.494, 17.134], [9.827, 5.818, 22.172], [2.823, 4.444, 23.646], [8.08, 3.154, 23.269], [0.951, 9.0, 15.676], [4.578, 8.405, 23.266], [6.266, 0.659, 20.05], [1.078, 6.934, 21.88], [4.576, 1.689, 21.876], [4.577, 6.937, 21.878], [2.825, 9.695, 23.629], [2.792, 8.02, 18.137], [7.117, 9.475, 19.223], [1.144, 3.049, 15.786], [5.741, 3.182, 19.134], [8.271, 4.654, 17.822], [4.784, 5.703, 17.756], [9.825, 7.257, 23.695], [2.827, 5.818, 22.172], [2.796, 0.557, 20.038], [2.454, 2.664, 17.458], [6.932, 9.438, 14.898], [3.787, 3.282, 16.069], [6.326, 5.821, 22.169], [4.501, 1.588, 19.552], [9.831, 2.004, 23.689], [1.828, 4.932, 13.571], [8.077, 8.408, 23.267], [1.4, 0.884, 17.551], [8.082, 4.413, 21.689], [1.081, 1.688, 21.87], [1.072, 9.66, 21.682], [6.396, 5.83, 20.017], [6.329, 9.7, 23.638], [7.621, 0.109, 17.767], [4.582, 9.661, 21.683], [9.832, 4.446, 23.647], [0.992, 10.326, 19.296], [2.827, 2.001, 23.696], [9.847, 5.486, 20.193], [3.118, 3.254, 19.29], [4.572, 4.41, 21.69], [4.576, 3.154, 23.271], [2.868, 6.867, 15.747], [6.327, 4.447, 23.64], [1.135, 4.86, 19.453], [2.753, 4.803, 15.322], [0.128, 5.905, 13.509], [2.851, 5.738, 20.042], [8.076, 6.937, 21.878], [9.829, 0.569, 22.162], [6.327, 2.007, 23.692], [1.077, 8.404, 23.267], [6.327, 0.572, 22.164], [2.829, 7.254, 23.698], [9.826, 9.698, 23.637], [8.078, 1.688, 21.876], [6.149, 7.067, 15.838], [1.97, 4.844, 17.319], [1.08, 3.153, 23.268], [1.077, 4.409, 21.687], [8.87, 8.987, 16.319], [5.77, 0.286, 16.451], [8.859, 6.93, 12.301], [5.378, 7.601, 13.369], [10.006, 8.75, 11.349], [6.236, 4.306, 16.222], [0.227, 8.868, 18.231], [4.47, 0.789, 12.444], [9.223, 4.573, 12.964], [8.251, 2.426, 19.385], [3.998, 7.903, 10.533], [8.122, 7.882, 18.564], [0.017, 6.111, 18.061], [2.454, 8.446, 14.192], [0.022, 6.041, 15.494], [0.846, 0.811, 15.409], [4.168, 1.231, 17.665], [4.626, 5.166, 14.36]]}, "run_times": ["melt and quench of 2 cells with the learned potential PET-MAD, 64 runs (162 atoms): 1,998 to 7,492 s each on 4 vCPUs (AMD EPYC, Intel Xeon).", "r²SCAN relaxation, 128 runs (162 atoms): 122 to 1,138 s each on 16 vCPUs (AMD EPYC, Intel Xeon).", "HSE06 single point, 4 runs (162 atoms): 464 to 1,174 s each on 16 vCPUs (AMD EPYC, Intel Xeon)."]}